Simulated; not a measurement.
{"formula": "Na2Sn(OH)6", "space_group": "R-3", "property": "dielectric response", "method": {"name": "r²SCAN perturbation theory for the field, and r²SCAN+rVV10 finite displacements for the vibrations, at 0 K", "program": "dft", "known_error": "In our tests against measurements, in r²SCAN, electronic permittivities of main-group and closed-shell compounds were typically 4% too high (65 crystals), but no tested crystal was molecular or hydrogen-bonded."}, "notes": ["Harmonic stretches of bonds to H lie several per cent above the real ones.", "The indices and the reflectance, at normal incidence, hold well below the gap and above the vibrations, and the polarisability is by Clausius and Mossotti's relation. A single permittivity is a mean over directions, and the single index and the reflectance follow from the mean electronic permittivity. The principal indices are listed lowest first, and the birefringence is their spread.", "Tensors have x along a and y in the plane of a and b, and a Born tensor is that of the atom at its site's listed position, with a row for each direction of the field.", "The listed frequencies are harmonic, at Γ and transverse, with each degenerate set given once, and a negative one is imaginary. Stability away from Γ wasn't calculated.", "The values leave out spin–orbit coupling.", "The remaining notes are on the crystal's structure and ground state.", "A real form can lie above another if it is made at high pressure or temperature. DFT can also misrank two forms, as r²SCAN puts rutile above anatase, and hcp Co above bcc.", "The gap in r²SCAN+rVV10 is typically 20 to 30% too narrow, by our tests."], "caution": "The crystal's structure or ground state is in some doubt; see the notes after the results.", "values": {"static_permittivity": null, "electronic_permittivity": 2.55, "ionic_permittivity": null, "refractive_index": 1.6, "principal_refractive_indices": [1.591, 1.597, 1.597], "birefringence": 0.006, "reflectance_below_the_gap": 0.053, "electronic_polarisability_Å3_per_formula_unit": 11.3, "static_permittivity_tensor": null, "electronic_permittivity_tensor": [[2.55, 0, 0], [0, 2.55, 0], [0, 0, 2.53]], "born_charges_e": [{"site": "Na", "mean": 1.06, "tensor": [[1.1, 0, 0], [0, 1.1, 0], [0, 0, 0.98]]}, {"site": "Sn", "mean": 3.67, "tensor": [[3.49, -0.03, 0], [0.03, 3.49, 0], [0, 0, 4.04]]}, {"site": "O", "mean": -1.37, "tensor": [[-1.23, -0.13, 0.15], [-0.14, -1.48, 0.34], [0.1, 0.26, -1.39]]}, {"site": "H", "mean": 0.4, "tensor": [[0.3, 0.06, 0.09], [0.06, 0.51, 0], [-0.02, 0.01, 0.39]]}], "infrared_active_frequencies_cm-1": [-62, 65, 168, 218, 281, 296, 301, 320, 495, 496, 927, 1054, 3727, 3751], "permittivity_that_each_adds": null, "other_optical_frequencies_cm-1": [123, 201, 225, 238, 319, 349, 419, 524, 542, 652, 935, 980, 3721, 3729], "highest_polar_longitudinal_frequency_cm-1": 3773}, "measured": ["Measured: refractive index 1.568 (hexagonal, single crystal, at 589 nm, in the basal plane).", "Measured: refractive index 1.582 (at 589 nm, greatest principal value)."], "structure": {"cell": {"a": 5.875, "c": 13.922}, "sites": [["Na", "6c", 0, 0, 0.333], ["Sn", "3a", 0, 0, 0], ["O", "18f", 0.0373, 0.3724, 0.7479], ["H", "18f", 0.0937, 0.7057, 0.519]], "relaxed_in": "r²SCAN+rVV10", "starting_structure": "a calculated one from the Materials Project"}, "ground_state": {"method": "r²SCAN+rVV10", "program": "dft", "energy_above_hull_meV_per_atom": 8, "magnetic_order": "none"}, "notes_on_the_results": {"notes": ["The static permittivity is too unsure to count as a result. A vibration at Γ is imaginary, at 62i cm⁻¹, so in r²SCAN+rVV10 the crystal would distort, unless zero-point motion or heat holds it. The ions' response holds only at a minimum. Moving the atoms along the vibration at 62i cm⁻¹ would lower the space group to R3. From the electrons and the real vibrations alone, the static permittivity would be 80.5 in the plane of a and b and 4.38 along c, with a mean of 55.1. That leaves out a polar vibration that came out imaginary or at zero, so a real crystal's value may be far higher for a field along that vibration's dipole.", "The lowest optical vibration's kinetic energy is 46% H, 29% O and 18% Na, and the highest one's 94% H.", "The structure's symmetry forbids piezoelectricity.", "The remaining notes are on the crystal's structure and ground state.", "The crystal's relaxation moved far from the starting structure.", "The crystal lies 8 meV per atom above another structure of this formula, one from OQMD in space group P-3."]}, "run_times": {"this_property": ["r²SCAN+rVV10 finite-difference Γ-point phonons with their ground state (15 atoms, 4×4×4 k-mesh): 46 s on 16 vCPUs (Intel Xeon).", "r²SCAN DFPT permittivity and Born charges with their ground state (15 atoms, 4×4×4 k-mesh, further k-points of its own for the field's response): 9 s on 16 vCPUs (Intel Xeon).", "Together these used 15 vCPU-minutes."]}}